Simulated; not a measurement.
{"formula": "CsNiTiOF5", "space_group": "Imma", "property": "magnetic ground state among collinear orders", "method": {"name": "r²SCAN+U (U = 2.4 eV on Ni and 1.4 eV on Ti)", "program": "dft", "known_error": "On oxides and halides with a U in our tests, it told rightly whether a magnet has a net moment or is an antiferromagnet in 158 of 184, missed measured ordered moments by 0.3 μB on average, and gave an order to 10 of 11 that really have none. Its competing phases and elements may have used any of our builds. Put on one zero, their energies agreed within 0.13 meV per atom in nine of ten, but about one magnetic run in fifty ended in another state."}, "notes": ["The moments are spins alone, and a site's is that within a sphere whose radius is about 0.4 of its atom's shortest bond.", "In our tests on five chlorides and bromides, the gap in r²SCAN with a U was up to 1.5 eV too narrow. We have tested no fluoride, whose gap may be several eV too narrow."], "caution": "Some of these results are doubtful; see the notes after them.", "values": {"magnetic_order": "antiferromagnetic", "kind_of_order_is_decided_in_this_method": true, "net_moment_μB_per_formula_unit": 0.0, "site_moments_μB": {"Ni": [1.75, -1.75]}, "list_of_orders": [{"order": "the ground state's order (spins opposed in all of the Ni–Ni pairs at 3.66 Å, none at 6.33 Å and none at 7.20 Å)", "energy_meV_per_magnetic_atom": -7.4}, {"order": "spins opposed in all of the Ni–Ni pairs at 3.66 Å, half at 6.33 Å and all at 7.20 Å", "energy_meV_per_magnetic_atom": -7.2}, {"order": "spins opposed in all of the Ni–Ni pairs at 3.66 Å, all at 6.33 Å and none at 7.20 Å", "energy_meV_per_magnetic_atom": -7.0}, {"order": "spins opposed in half of the Ni–Ni pairs at 3.66 Å, half at 6.33 Å and all at 7.20 Å", "energy_meV_per_magnetic_atom": -3.7}, {"order": "parallel spins", "energy_meV_per_magnetic_atom": 0}]}, "structure": {"cell": {"a": 7.202, "b": 7.32, "c": 10.418}, "sites": [["Cs", "4e", 0, 0.25, 0.6195], ["Ni", "4a", 0, 0, 0], ["Ti", "4c", 0.25, 0.25, 0.25], ["O", "4e", 0, 0.25, 0.2938], ["F", "4e", 0, 0.25, 0.9274], ["F", "16j", 0.2063, 0.0618, 0.1231]], "relaxed_in": "r²SCAN+U (U = 2.4 eV on Ni and 1.4 eV on Ti)", "starting_structure": "a calculated one from the Materials Project"}, "ground_state": {"method": "r²SCAN+U", "program": "dft", "energy_above_hull_meV_per_atom": 22}, "notes_on_the_results": {"notes": ["By their coarse meshes of k-points, the list's energies can be several meV off.", "Spins are opposed in all of the Ni–Ni pairs at 3.66 Å. The spins form alternating (010) layers, 3.7 Å apart.", "This is the lowest state found from ten collinear starts. The list's distances and energies, per Ni, are from rougher runs with fewer k-points, on the structure relaxed from parallel spins. With the full k-points, and relaxed only where that promised a gain, this state lies 7.4 meV per Ni below parallel spins. Relaxing this order promised next to no gain, so its structure is the one to which the parallel start relaxed. The list leaves out further states, from −3.7 up."]}}